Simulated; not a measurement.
{"formula": "ZrS2", "space_group": "P-3m1", "property": "the electronic and static permittivities, Born charges and optical vibrations at Γ", "method": {"name": "the dielectric response, starting from the crystal as relaxed in BLYP", "program": "our DFT code", "run_in": "BLYP", "as_run": ["Our DFT code calculated the response to a field and the vibrations at Γ by perturbation theory in BLYP, for the relaxed crystal. The k-mesh may be coarse for the vibrations. It wasn't refined further, since a small error in their forces would change the static permittivity by under 4%."], "by_quantity": ["birefringence: BLYP, of the electrons alone, at long wavelengths; in size", "refractive index: BLYP, of the electrons alone, at long wavelengths"], "in_general": "Perturbation theory gives the electronic permittivity and, except in most magnets, the Born charges. Where it can't take the ground state's functional, another stands in. Harmonic vibrations give the ions' part. Against measurements, r²SCAN's electronic permittivity was typically 5% off (HSE06's 2%), at worst 31% high or 66% low, and the top frequency 3%. Across 120 crystals, r²SCAN's static permittivity was typically 4% off below 20, and 21% above. Our DFT code gives the electrons' response and force constants. A repeat uses VASP. Our own scripts take slopes where runs give only forces or Berry phases, impose symmetry and sum rules, find the modes, and apply Gonze and Lee's formulas."}, "notes": ["Our DFT code calculated the response to a field and the vibrations at Γ by perturbation theory in BLYP, for the relaxed crystal. The k-mesh may be coarse for the vibrations. It wasn't refined further, since a small error in their forces would change the static permittivity by under 4%."], "caution": "Some of these results are doubtful; see the notes after them.", "values": {"electronic_permittivity": 4.62, "static_permittivity": 24.8, "refractive_index": 2.15, "birefringence": 1.14, "lowest_optical_vibration_at_Γ_in_cm⁻¹": 126, "highest_vibration_at_Γ_without_the_longitudinal_shift_in_cm⁻¹": 313, "highest_vibration_at_Γ_with_the_longitudinal_shift_in_cm⁻¹": 318}, "structure": {"cell": {"a": 3.763, "c": 10.908}, "sites": [["Zr", "1a", 0, 0, 0], ["S", "2d", "1/3", "2/3", 0.1319]], "relaxed_in": "BLYP", "starting_structure": "a calculated one from the Materials Project"}, "notes_on_the_results": {"notes": ["Electronic permittivity ε∞, with the ions held: 6.06 in the plane of a and b and 1.75 along c, with a mean of 4.62. Well below the gap and above the vibrations, the mean gives a refractive index of 2.150, and the birefringence is 1.140, with the lower index for a field along c.", "Born charges in e, as means over directions: Zr +4.93 (principal values +0.75, +7.02 and +7.02), S −2.46 (principal values −3.51, −3.51 and −0.38).", "Static permittivity, with the ions free and the cell held: 36.3 in the plane of a and b and 1.80 along c, with a mean of 24.8. Of the 20.1 that the ions add to the mean, 20.1 comes from the vibration at 126 cm⁻¹ (kinetic energy 59% S and 41% Zr). The polar vibrations' mean frequency, weighted by what each adds and taken over inverse squares, is 126 cm⁻¹.", "Optical vibrations at Γ, without the longitudinal shift, in cm⁻¹: 126* (×2), 235 (×2), 295, 313*. Those marked * are infrared-active. The lowest one's kinetic energy is 59% S and 41% Zr, and the highest one's 59% S and 41% Zr. With the field that a long polar wave brings, the highest frequency in any direction is 318 cm⁻¹."], "on_the_method": {"caveats": ["Its layers, chains or molecules are all but unbound in this functional, so its volume probably depends on where the relaxation stopped."]}}, "run_times": {"this_calculation": ["Our DFT code, BLYP DFPT Γ-point phonons, permittivity and Born charges with their ground state (3 atoms, 144 k-points, 1,600-point k-mesh for the field's response in a reduced basis): 52 s on 4 vCPUs (AMD EPYC)."]}}